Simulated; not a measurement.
{"formula": "LiMn3Al2O6(OH)6", "space_group": "C2/m", "property": "magnetic ordering temperature, exchange couplings and magnons", "method": {"name": "r²SCAN+U+rVV10 (U = 1.7 eV on Mn) fit to collinear orders' energies, with a classical Monte Carlo", "program": "The DFT code and UppASD 6.0.2", "known_error": "On oxides and fluorides with a U it was mostly too low, and came within a quarter of the measured ordering temperature for 7 of 9 in our first test but only 1 of 11 in a second, where it gave 0.1 to 2 times the measured one, and it was far too high for a ferromagnetic iodide."}, "notes": ["The couplings are from the energies of collinear orders, with the relaxed crystal held. 21 runs were made, in cells of up to 48 atoms. The k-meshes have 24 to 42 points.", "The Curie–Weiss temperature is much rougher than an ordering temperature, and can have the wrong sign where couplings compete.", "A coupling's neighbours are the number of such pairs that an atom of its first site has, on average.", "With a U the couplings and magnons may still be too strong. Classical spins order too low, which can hide that in the temperature.", "An element's sites are numbered as they come in the structure.", "The remaining notes are on the crystal's structure and ground state.", "In our tests on oxides, the gap in r²SCAN with a U missed measured ones by 0.5 eV on average, and was about as often too wide as too narrow.", "r²SCAN+U+rVV10 can choose the wrong magnetic order, or give one to a crystal that really has none."], "caution": "Some of these results are doubtful; see the notes after them.", "structure": {"cell": {"a": 5.1, "b": 8.65, "c": 9.555, "beta": 100.19}, "sites": [["Li", "2a", 0, 0, 0], ["Mn", "2d", 0, 0.5, 0.5], ["Mn", "4h", 0, 0.1649, 0.5], ["Al", "4g", 0, 0.3329, 0], ["O", "4i", 0.1682, 0, 0.6093], ["O", "4i", 0.3275, 0, 0.8964], ["O", "8j", 0.2051, 0.331, 0.6002], ["O", "8j", 0.2156, 0.1803, 0.1042], ["H", "4i", 0.2686, 0, 0.7936], ["H", "8j", 0.2419, 0.1748, 0.2074]], "relaxed_in": "r²SCAN+U+rVV10 (U = 1.7 eV on Mn)", "starting_structure": "a calculated one from the Materials Project"}, "values": {"neel_temperature_K": 40, "mean_field_temperature_K": 126, "curie_weiss_temperature_K": 40, "model_keeps_the_order": true, "magnon_bandwidth_meV": 28, "fastest_magnon_speed_km_per_s": 1.8, "mean_spins_with_what_they_induce_μB": {"Mn1": 4.0, "Mn2": 3.0}, "chief_couplings": [{"pair": "Mn2–Mn2", "distance_Å": 2.85, "neighbours": 1, "spins": "parallel", "J_meV": 1.3}, {"pair": "Mn2–Mn2", "distance_Å": 2.94, "neighbours": 2, "spins": "opposed", "J_meV": 4.8}, {"pair": "Mn2–Mn2", "distance_Å": 5.02, "neighbours": 4, "spins": "opposed", "J_meV": 0.11}, {"pair": "Mn2–Mn2", "distance_Å": 5.1, "neighbours": 2, "spins": "parallel", "J_meV": 0.12}, {"pair": "Mn2–Mn2", "distance_Å": 5.8, "neighbours": 1, "spins": "parallel", "J_meV": -0.5}, {"pair": "Mn1–Mn2", "distance_Å": 2.9, "neighbours": 2, "spins": "opposed", "J_meV": -13.4}, {"pair": "Mn1–Mn2", "distance_Å": 2.92, "neighbours": 4, "spins": "parallel", "J_meV": 7.1}, {"pair": "Mn1–Mn2", "distance_Å": 5.75, "neighbours": 2, "spins": "opposed", "J_meV": 1.3}, {"pair": "Mn1–Mn1", "distance_Å": 5.02, "neighbours": 4, "spins": "opposed", "J_meV": 0.48}, {"pair": "Mn1–Mn1", "distance_Å": 5.1, "neighbours": 2, "spins": "parallel", "J_meV": 0.6}]}, "ground_state": {"method": "r²SCAN+U+rVV10", "program": "dft", "energy_above_hull_meV_per_atom": 0, "magnetic_order": "antiferromagnetic"}, "notes_on_the_results": {"notes": ["They are fitted to E = −Σ J e·e over pairs of unit vectors, so a positive J favours parallel spins. There are 11 couplings, out to 9.6 Å, which take in those of longer bonds. Of the couplings, 1 is too small to tell from none, and taken as none. The fit has no separate term for 2 bonds within that reach, the shortest at 5.84 Å, so their couplings are either missing or taken in by others. The fit misses the energies by 0.03 meV per spin, where those energies span 35 meV per spin.", "All of one atom's couplings add up to: Mn1 +51.9, Mn2 +17.3 meV. In such a sum each counts as positive where it favours this order. In the model, parallel spins lie 8.7 meV per spin above this order, with the structure held.", "In the model this order is stable against every small turn, so no spiral, canting or other order lies lower.", "In one direction its order has next to no stiffness, since its layers or chains are hardly coupled or since couplings cancel, and a lone layer or chain of such spins never quite orders. So the Monte Carlo's figure is only an estimate: the temperature at which the order spreads across the finite sample that was simulated, or across one of its layers. Whether and where the real crystal orders would depend on its anisotropy and on quantum fluctuations, which are left out.", "The magnons are from linear spin-wave theory without anisotropy. The long waves' speed in the slowest direction couldn't be settled.", "With the same couplings, quantum spins that all had one S would have mean-field and Curie–Weiss temperatures (S + 1)/S times as large as these classical ones. But the model's moments differ in size, and if the real spins do too, no such factor holds."]}, "run_times": {"this_property": ["r²SCAN+U+rVV10 single point, 21 runs (spin-polarised): from 8 s (24 atoms, 42 k-points) to 44 s (48 atoms, 24 k-points) on 16 vCPUs, summing to 7.6 min.", "UppASD, classical Heisenberg Monte Carlo temperature scan with the model's ground state and spin waves (6 spins and 42 couplings per cell, supercells of some thousands of spins): 28 s on 16 vCPUs (Intel Xeon).", "Together these used 2.1 vCPU-hours."]}}